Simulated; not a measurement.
{"formula": "Ba3Cu2As4", "space_group": "C2/m", "property": "surface energy and work function", "of": {"face": "(0 0 1)", "termination": "As, with Ba at 0.12 Å beneath it as cut"}, "method": {"name": "r²SCAN+rVV10 on a slab", "program": "dft", "known_error": "In our r²SCAN tests, work functions were 0.2 eV too low on average and up to 0.7 (37 faces of 16 crystals), and five elements' mean surface energies within 21% of measurement; compounds' are untested."}, "notes": ["The surface stress is rough: in our test on one face of a metal, it went from 0.8 to 1.9 N/m with the mesh and the thickness.", "The cut breaks 15.3 Ba–As (3.44 Å) bonds per nm², for the two new faces together.", "The slab is bare and stoichiometric. A learned potential (PET-OMat) chose its cut and starting positions, from which r²SCAN+rVV10 relaxed it. A reconstruction may have been missed, and no other thickness was tried."], "caution": "The crystal's structure or ground state is in some doubt; see the notes after the results.", "structure": {"cell": {"a": 12.22, "b": 4.283, "c": 9.177, "beta": 100.45}, "sites": [["Ba", "2a", 0, 0, 0], ["Ba", "4i", 0.3614, 0, 0.3449], ["Cu", "4i", 0.3683, 0, 0.729], ["As", "4i", 0.0895, 0, 0.3575], ["As", "4i", 0.277, 0, 0.9374]], "relaxed_in": "r²SCAN+rVV10", "starting_structure": "a calculated one from the Alexandria database", "slab": {"atoms": 18, "thickness_A": 18.1, "surface_cell": {"a": 4.28, "b": 6.47, "gamma": 109.3}}}, "values": {"surface_energy_J_per_m2": 0.68, "work_function_eV": 3.53, "tensile_surface_stress_averaged_over_directions_N_per_m": 0.8, "outer_atoms_move_out_from_slab_middle_A": {"As": -0.01}}, "ground_state": {"method": "r²SCAN+rVV10", "program": "dft", "energy_above_hull_meV_per_atom": 14, "magnetic_order": "none"}, "notes_on_the_results": {"notes": ["The remaining notes are on the crystal's structure and ground state.", "The ground state's bands, in r²SCAN+rVV10, touch or overlap only slightly, and that functional can close a real gap."]}, "run_times": {"this_property": ["The learned potential PET-OMat, first guess at the structure, which DFT may not use (9 atoms): 7 s on 4 vCPUs (Intel Xeon).", "The learned potential PET-OMat, screening and relaxations of candidate slabs, 3 runs (at most 112 atoms): from 29 s (1 face) to 3.4 min (15 faces) on 16 vCPUs, summing to 4.4 min.", "r²SCAN+rVV10 relaxation in a fixed cell, 4 runs (cell with vacuum): from 29 s (18 atoms, 81 k-points, 5 steps) to 2.2 min (27 atoms, 36 k-points, 6 steps) on 16 vCPUs, summing to 4.8 min.", "r²SCAN+rVV10 single point, 8 runs: from 19 s (9 atoms, 1,352 k-points) to 2.7 min (54 atoms, 42 k-points, cell with vacuum) on 16 vCPUs, summing to 12 min.", "Together these used 5.7 vCPU-hours.", "These runs were for 4 cuts of its faces together."]}}